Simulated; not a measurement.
{"material": "Ga(010) on YAlO₃(001) (orthorhombic perovskite structure)", "family": "metal films on oxides and halides", "design": {"metal": "Ga(010)", "substrate": "YAlO3(001)"}, "interface": "Ga(010) on YAlO₃(001) (orthorhombic perovskite structure)", "metal_structure": "α-gallium", "model": "A clean film on a clean face, at 0 K. It is strained to a common cell with at least six of its atoms to a layer, and never to a smaller one or a multiple of that, even where the two lattices match, so it usually meets the face at many different sites. The work of adhesion is the work to part them, or twice the metal's surface energy if that is less. The contact angle follows from it by the Young–Dupré equation.", "method": "r²SCAN+rVV10 with PAW at 450 eV, in the DFT code. The learned potential PET-MAD searched for the face's reconstruction and the film's placing, and DFT relaxed the lowest that it found, with the ceramic's lower half held and the film's outer layers rigid. There is no dipole correction. Each material's crystal and surface energy, and an insulator's band edges, were calculated once beforehand, and aren't among this design's timed runs.", "check_against_measurements": {"summary": "The work of adhesion was compared with published wetting, mostly read at second hand (Harding 1970, Ogino 1973, Li 1992, Gladkikh 2015, and others). Nearly all is of liquid drops, whose works were divided by 0.78, the median ratio of the liquids' measured tensions to the calculated surface energies. On 46 pairs, changes were 0.73 J/m² off, against 0.84 for predicting none, but changes of substrate alone were no better than predicting none, and Fe, Co and Ni on silica came out about 1 J/m² too low. So the least change is supported only for a change of metal. A single contact angle, fitted to all pairs, does better, at 0.60. Pairs that reacted in the laboratory were left out, though some are allowed here, such as Ti on MgO. The angle was not scored, and the height and the barrier are unchecked. Three pairs that were found later, on Y₂O₃ and BaTiO₃, were missed by 0.4 to 0.6 J/m², and leave those figures nearly as they are. Only 16 of the listed crystals were compared, so the rest are unchecked, as are films of Sb, Bi and compounds.", "properties": {"work of adhesion": {"bar": "missed, with an error in a change of 0.73 J/m² where at most 0.45 was allowed, and 73% of signs right where 80% were needed", "least_change_taken_as_resolved": "0.8 J/m²"}}, "failed": {"a work of adhesion's change between two substrates": "an error in a change of 0.68 J/m², against a bar of 0.45 and 0.60 for predicting no change"}}, "caution": "Some of these results are doubtful; see the notes after them.", "work_of_adhesion_J_per_m2": 1.11, "work_to_part_J_per_m2": 1.11, "work_to_part_before_sides_relax_J_per_m2": 1.77, "work_to_part_by_PET_MAD_J_per_m2": 0.9, "given_back_as_sides_relax_J_per_m2": {"film": 0.25, "ceramic": 0.41}, "contact_angle_degrees": 99, "metal_surface_energy_J_per_m2": 1.32, "ceramic_surface_energy_mean_of_both_faces_J_per_m2": 2.05, "first_layer_above_highest_ceramic_atom_angstrom": 1.73, "first_layer_to_nearest_ceramic_atom": {"Ga–O": {"least_angstrom": 1.92, "mean_angstrom": 2.49, "film_atoms": 12, "film_atoms_near_the_least": 6, "near_means_within_angstrom": 0.35}, "Ga–Y": {"least_angstrom": 2.96, "mean_angstrom": 3.33, "film_atoms": 12, "film_atoms_near_the_least": 6, "near_means_within_angstrom": 0.35}, "Ga–Al": {"least_angstrom": 2.81, "mean_angstrom": 3.22, "film_atoms": 12, "film_atoms_near_the_least": 6, "near_means_within_angstrom": 0.35}}, "in_the_top_angstrom_of_a_cell_of_the_bare_face": "3 O, 2 Y and 2 Al", "area_angstrom2": 117.3, "film_principal_strains": [0.0125, -0.0362], "angle_as_laid_between_film_shortest_in_plane_bond_and_face_shortest_repeat_degrees": 0.3, "k_mesh": [3, 2, 1], "electron_barrier_with_HSE06_edges_eV": 3.36, "ceramic_HSE06_gap_on_its_mesh_eV": 7.38, "barrier_range_over_the_middle_atoms_eV": 0.58, "barrier_definition": "The bulk's HSE06 conduction edge, lined up on the electrostatic potential at the slab's middle atoms, less the slab's r²SCAN+rVV10 Fermi level. The range is the span of those atoms' line-ups. That span is between single sites of a thin, relaxed slab, and isn't the mean's error. In 173 test designs the innermost atoms alone moved the mean by at most about 0.25 eV.", "bulk_HSE06_and_r2SCAN_edges_seconds_on_16_CPUs": 37, "crystals": ["YAlO₃ is indexed in Pnma, with a = 5.310 Å, b = 7.362 Å, c = 5.168 Å, as DFT relaxed it. It started from the Materials Project's entry mp-3792, which PET-MAD relaxed first.", "Ga is indexed in Cmce, with a = 4.461 Å, b = 7.564 Å, c = 4.491 Å, as DFT relaxed it."], "structure_relaxed_by_PET_MAD": {"cell_angstrom": [[5.31, 7.362, 0.0], [-10.621, 7.362, 0.0], [0.0, 0.0, 31.569]], "elements": ["O", "O", "O", "O", "O", "O", "O", "O", "O", "Y", "Y", "Y", "Al", "Al", "Al", "Al", "Al", "Al", "Y", "Y", "Y", "O", "O", "O", "O", "O", "O", "O", "O", "O", "O", "O", "O", "O", "O", "O", "O", "O", "O", "Y", "Y", "Y", "Al", "Al", "Al", "Al", "Al", "Al", "Y", "Y", "Y", "O", "O", "O", "O", "O", "O", "O", "O", "O", "O", "O", "O", "O", "O", "O", "O", "O", "O", "Y", "Y", "Y", "Al", "Al", "Al", "Al", "Al", "Al", "Y", "Y", "Y", "O", "O", "O", "O", "O", "O", "O", "O", "O", "O", "O", "O", "O", "O", "O", "O", "O", "O", "Y", "Y", "Y", "Al", "Al", "Al", "Al", "Al", "Al", "Y", "Y", "Y", "O", "O", "O", "O", "O", "O", "O", "O", "O", "Ga", "Ga", "Ga", "Ga", "Ga", "Ga", "Ga", "Ga", "Ga", "Ga", "Ga", "Ga", "Ga", "Ga", "Ga", "Ga", "Ga", "Ga", "Ga", "Ga", "Ga", "Ga", "Ga", "Ga", "Ga", "Ga", "Ga", "Ga", "Ga", "Ga", "Ga", "Ga", "Ga", "Ga", "Ga", "Ga", "Ga", "Ga", "Ga", "Ga", "Ga", "Ga", "Ga", "Ga", "Ga", "Ga", "Ga", "Ga", "Ga", "Ga", "Ga", "Ga", "Ga", "Ga", "Ga", "Ga", "Ga", "Ga", "Ga", "Ga", "Ga", "Ga", "Ga", "Ga", "Ga", "Ga", "Ga", "Ga", "Ga", "Ga", "Ga", "Ga"], "positions_angstrom": [[-0.938, 7.49, 5.5], [-6.248, 7.49, 5.5], [4.372, 7.49, 5.5], [-0.938, 10.914, 5.5], [-6.248, 10.914, 5.5], [-0.938, 3.552, 5.5], [-7.958, 5.521, 6.019], [2.663, 5.521, 6.019], [-2.647, 5.521, 6.019], [-5.199, 9.202, 6.329], [0.112, 1.84, 6.329], [0.112, 9.202, 6.329], [-2.489, 7.311, 6.464], [-7.8, 7.311, 6.464], [2.821, 7.311, 6.464], [-2.49, 11.093, 6.464], [-7.8, 11.093, 6.464], [-2.49, 3.731, 6.464], [-5.517, 5.521, 6.278], [-5.517, 12.883, 6.278], [-0.207, 5.521, 6.278], [-2.853, 9.202, 6.543], [-8.163, 9.202, 6.543], [2.458, 9.202, 6.543], [-4.17, 11.317, 7.418], [1.14, 3.955, 7.418], [-4.17, 3.955, 7.418], [-9.481, 7.088, 7.418], [1.14, 7.088, 7.418], [-4.17, 7.088, 7.418], [-6.878, 7.078, 8.01], [3.743, 7.078, 8.01], [-1.567, 7.078, 8.01], [-1.567, 11.327, 8.01], [-6.877, 11.327, 8.01], [-1.567, 3.965, 8.01], [-0.134, 9.202, 8.546], [-5.444, 9.202, 8.546], [-0.134, 1.84, 8.546], [-2.941, 12.883, 8.914], [2.369, 5.521, 8.914], [-2.941, 5.521, 8.914], [-5.296, 7.361, 8.976], [-10.606, 7.361, 8.976], [0.015, 7.361, 8.976], [-5.296, 11.044, 8.976], [0.015, 3.682, 8.976], [-5.296, 3.682, 8.976], [-2.412, 9.202, 9.026], [-7.722, 9.202, 9.026], [-2.412, 1.84, 9.026], [-5.172, 12.884, 9.398], [0.138, 5.521, 9.398], [-5.172, 5.521, 9.398], [-3.753, 10.72, 10.051], [1.557, 3.358, 10.051], [-3.753, 3.358, 10.051], [-3.753, 7.685, 10.051], [-9.064, 7.685, 10.051], [1.557, 7.685, 10.051], [-1.1, 7.686, 10.537], [-6.399, 7.687, 10.546], [4.22, 7.652, 10.57], [-1.095, 10.735, 10.532], [-6.4, 10.74, 10.57], [-1.096, 3.353, 10.543], [-7.815, 5.538, 11.199], [2.747, 5.515, 11.179], [-2.521, 5.515, 11.184], [-5.042, 9.206, 11.504], [0.262, 1.836, 11.522], [0.272, 9.208, 11.498], [-2.647, 7.355, 11.578], [-7.964, 7.38, 11.578], [2.63, 7.349, 11.6], [-2.647, 11.061, 11.546], [-7.997, 11.044, 11.613], [-2.653, 3.671, 11.586], [-5.552, 5.553, 11.643], [-5.636, 12.879, 11.646], [-0.25, 5.504, 11.63], [-2.761, 9.22, 11.968], [-8.082, 9.192, 12.022], [2.55, 9.2, 12.016], [-4.213, 11.341, 12.616], [1.017, 3.873, 12.549], [-4.255, 3.92, 12.557], [-9.546, 7.064, 12.619], [1.02, 7.174, 12.526], [-4.219, 7.136, 12.592], [-6.887, 7.114, 13.214], [3.644, 7.048, 13.232], [-1.59, 7.048, 13.197], [-1.581, 11.356, 13.181], [-6.96, 11.325, 13.234], [-1.604, 3.947, 13.216], [-0.311, 9.203, 13.9], [-5.424, 9.239, 13.79], [-0.19, 1.799, 13.832], [-2.97, 12.902, 14.102], [2.547, 5.5, 14.589], [-2.885, 5.505, 14.272], [-5.225, 7.376, 14.159], [-10.619, 7.32, 14.156], [0.055, 7.305, 14.028], [-5.3, 11.076, 14.16], [0.055, 3.699, 14.096], [-5.265, 3.727, 14.08], [-2.542, 9.299, 14.122], [-7.754, 9.171, 14.24], [-2.454, 1.796, 14.225], [-5.274, 12.878, 14.446], [0.178, 5.51, 14.434], [-5.125, 5.551, 14.414], [-3.723, 10.912, 15.191], [1.535, 3.403, 15.176], [-3.778, 3.385, 15.096], [-3.59, 7.657, 15.136], [-9.053, 7.506, 15.213], [1.429, 7.605, 15.191], [1.11, 10.542, 16.98], [3.147, 13.016, 17.133], [-3.485, 11.598, 16.997], [-0.798, 15.446, 16.769], [-6.656, 14.58, 16.839], [-3.946, 18.066, 17.117], [-0.969, 11.885, 16.873], [1.825, 15.168, 17.08], [-3.924, 14.294, 17.055], [-1.274, 18.096, 16.841], [-6.52, 17.947, 16.814], [-4.138, 22.302, 17.103], [-1.028, 7.692, 18.365], [2.785, 11.444, 19.083], [-4.706, 9.755, 18.412], [-1.73, 13.7, 18.53], [-8.005, 12.701, 18.281], [-5.204, 16.077, 18.461], [-1.988, 10.024, 18.485], [0.848, 13.264, 18.555], [-5.472, 12.594, 18.47], [-2.536, 16.272, 18.489], [-7.877, 16.299, 18.49], [-5.297, 19.945, 18.434], [-1.417, 10.778, 20.862], [1.239, 14.459, 20.862], [-4.957, 13.232, 20.862], [-2.302, 16.913, 20.862], [-8.497, 15.686, 20.862], [-5.842, 19.367, 20.862], [1.23, 10.765, 20.862], [3.885, 14.446, 20.862], [-2.311, 13.219, 20.862], [0.345, 16.9, 20.862], [-5.851, 15.673, 20.862], [-3.196, 19.354, 20.862], [-2.744, 8.937, 22.287], [-0.089, 12.618, 22.287], [-6.284, 11.391, 22.287], [-3.629, 15.072, 22.287], [-9.825, 13.845, 22.287], [-7.17, 17.526, 22.287], [-0.098, 8.925, 22.287], [2.557, 12.606, 22.287], [-3.638, 11.379, 22.287], [-0.983, 15.06, 22.287], [-7.179, 13.833, 22.287], [-4.523, 17.514, 22.287], [0.354, 9.551, 24.644], [3.009, 13.232, 24.644], [-3.187, 12.005, 24.644], [-0.532, 15.686, 24.644], [-6.727, 14.459, 24.644], [-4.072, 18.14, 24.644], [-0.54, 11.992, 24.644], [2.115, 15.673, 24.644], [-4.081, 14.446, 24.644], [-1.426, 18.127, 24.644], [-7.621, 16.9, 24.644], [-4.966, 20.581, 24.644], [-0.974, 7.71, 26.069], [1.681, 11.391, 26.069], [-4.514, 10.164, 26.069], [-1.859, 13.845, 26.069], [-8.055, 12.618, 26.069], [-5.4, 16.299, 26.069], [-1.868, 10.152, 26.069], [0.787, 13.833, 26.069], [-5.408, 12.606, 26.069], [-2.753, 16.287, 26.069], [-8.949, 15.06, 26.069], [-6.293, 18.741, 26.069]]}, "structure_relaxed_by_DFT": {"cell_angstrom": [[5.31, 7.362, 0.0], [-10.621, 7.362, 0.0], [0.0, 0.0, 31.569]], "elements": ["O", "O", "O", "O", "O", "O", "O", "O", "O", "Y", "Y", "Y", "Al", "Al", "Al", "Al", "Al", "Al", "Y", "Y", "Y", "O", "O", "O", "O", "O", "O", "O", "O", "O", "O", "O", "O", "O", "O", "O", "O", "O", "O", "Y", "Y", "Y", "Al", "Al", "Al", "Al", "Al", "Al", "Y", "Y", "Y", "O", "O", "O", "O", "O", "O", "O", "O", "O", "O", "O", "O", "O", "O", "O", "O", "O", "O", "Y", "Y", "Y", "Al", "Al", "Al", "Al", "Al", "Al", "Y", "Y", "Y", "O", "O", "O", "O", "O", "O", "O", "O", "O", "O", "O", "O", "O", "O", "O", "O", "O", "O", "Y", "Y", "Y", "Al", "Al", "Al", "Al", "Al", "Al", "Y", "Y", "Y", "O", "O", "O", "O", "O", "O", "O", "O", "O", "Ga", "Ga", "Ga", "Ga", "Ga", "Ga", "Ga", "Ga", "Ga", "Ga", "Ga", "Ga", "Ga", "Ga", "Ga", "Ga", "Ga", "Ga", "Ga", "Ga", "Ga", "Ga", "Ga", "Ga", "Ga", "Ga", "Ga", "Ga", "Ga", "Ga", "Ga", "Ga", "Ga", "Ga", "Ga", "Ga", "Ga", "Ga", "Ga", "Ga", "Ga", "Ga", "Ga", "Ga", "Ga", "Ga", "Ga", "Ga", "Ga", "Ga", "Ga", "Ga", "Ga", "Ga", "Ga", "Ga", "Ga", "Ga", "Ga", "Ga", "Ga", "Ga", "Ga", "Ga", "Ga", "Ga", "Ga", "Ga", "Ga", "Ga", "Ga", "Ga"], "positions_angstrom": [[-0.938, 7.49, 5.5], [-6.248, 7.49, 5.5], [4.372, 7.49, 5.5], [-0.938, 10.914, 5.5], [-6.248, 10.914, 5.5], [-0.938, 3.552, 5.5], [-7.958, 5.521, 6.019], [2.663, 5.521, 6.019], [-2.647, 5.521, 6.019], [-5.199, 9.202, 6.329], [0.112, 1.84, 6.329], [0.112, 9.202, 6.329], [-2.489, 7.311, 6.464], [-7.8, 7.311, 6.464], [2.821, 7.311, 6.464], [-2.49, 11.093, 6.464], [-7.8, 11.093, 6.464], [-2.49, 3.731, 6.464], [-5.517, 5.521, 6.278], [-5.517, 12.883, 6.278], [-0.207, 5.521, 6.278], [-2.853, 9.202, 6.543], [-8.163, 9.202, 6.543], [2.458, 9.202, 6.543], [-4.17, 11.317, 7.418], [1.14, 3.955, 7.418], [-4.17, 3.955, 7.418], [-9.481, 7.088, 7.418], [1.14, 7.088, 7.418], [-4.17, 7.088, 7.418], [-6.878, 7.078, 8.01], [3.743, 7.078, 8.01], [-1.567, 7.078, 8.01], [-1.567, 11.327, 8.01], [-6.877, 11.327, 8.01], [-1.567, 3.965, 8.01], [-0.134, 9.202, 8.546], [-5.444, 9.202, 8.546], [-0.134, 1.84, 8.546], [-2.941, 12.883, 8.914], [2.369, 5.521, 8.914], [-2.941, 5.521, 8.914], [-5.296, 7.361, 8.976], [-10.606, 7.361, 8.976], [0.015, 7.361, 8.976], [-5.296, 11.044, 8.976], [0.015, 3.682, 8.976], [-5.296, 3.682, 8.976], [-2.412, 9.202, 9.026], [-7.722, 9.202, 9.026], [-2.412, 1.84, 9.026], [-5.172, 12.884, 9.398], [0.138, 5.521, 9.398], [-5.172, 5.521, 9.398], [-3.753, 10.72, 10.051], [1.557, 3.358, 10.051], [-3.753, 3.358, 10.051], [-3.753, 7.685, 10.051], [-9.064, 7.685, 10.051], [1.557, 7.685, 10.051], [-1.099, 7.69, 10.522], [-6.401, 7.684, 10.525], [4.216, 7.658, 10.547], [-1.097, 10.729, 10.519], [-6.403, 10.735, 10.546], [-1.097, 3.348, 10.52], [-7.826, 5.531, 11.175], [2.741, 5.516, 11.157], [-2.52, 5.515, 11.165], [-5.045, 9.204, 11.503], [0.265, 1.834, 11.519], [0.273, 9.207, 11.505], [-2.642, 7.353, 11.571], [-7.962, 7.374, 11.569], [2.635, 7.351, 11.59], [-2.649, 11.054, 11.544], [-7.992, 11.043, 11.603], [-2.645, 3.669, 11.577], [-5.568, 5.55, 11.647], [-5.641, 12.876, 11.66], [-0.248, 5.5, 11.646], [-2.76, 9.212, 11.956], [-8.072, 9.189, 11.999], [2.553, 9.202, 12.0], [-4.214, 11.328, 12.594], [1.027, 3.867, 12.533], [-4.252, 3.928, 12.538], [-9.537, 7.064, 12.602], [1.028, 7.179, 12.516], [-4.214, 7.119, 12.581], [-6.886, 7.095, 13.166], [3.658, 7.041, 13.19], [-1.583, 7.053, 13.174], [-1.585, 11.342, 13.153], [-6.949, 11.331, 13.189], [-1.587, 3.952, 13.167], [-0.3, 9.2, 13.885], [-5.427, 9.227, 13.764], [-0.166, 1.793, 13.805], [-2.967, 12.893, 14.094], [2.552, 5.495, 14.565], [-2.915, 5.498, 14.221], [-5.232, 7.363, 14.13], [-10.602, 7.318, 14.126], [0.067, 7.303, 14.017], [-5.292, 11.064, 14.125], [0.064, 3.699, 14.073], [-5.261, 3.712, 14.051], [-2.539, 9.27, 14.117], [-7.767, 9.163, 14.22], [-2.435, 1.784, 14.215], [-5.277, 12.87, 14.405], [0.187, 5.512, 14.399], [-5.169, 5.535, 14.397], [-3.72, 10.902, 15.158], [1.549, 3.418, 15.144], [-3.754, 3.398, 15.044], [-3.613, 7.625, 15.107], [-9.042, 7.481, 15.193], [1.443, 7.595, 15.184], [1.187, 10.603, 16.926], [3.134, 12.983, 17.085], [-3.495, 11.576, 16.967], [-0.847, 15.43, 16.692], [-6.631, 14.623, 16.767], [-3.915, 18.096, 17.082], [-0.964, 11.808, 16.924], [1.737, 15.102, 17.056], [-3.943, 14.27, 17.036], [-1.25, 18.09, 16.76], [-6.477, 17.932, 16.711], [-4.161, 22.368, 17.09], [-1.108, 7.7, 18.307], [2.898, 11.414, 19.098], [-4.732, 9.725, 18.4], [-1.693, 13.718, 18.514], [-7.978, 12.734, 18.239], [-5.16, 16.101, 18.47], [-2.087, 10.006, 18.535], [0.88, 13.133, 18.629], [-5.464, 12.57, 18.486], [-2.545, 16.264, 18.474], [-7.825, 16.304, 18.472], [-5.266, 20.003, 18.433], [-1.402, 10.789, 20.852], [1.253, 14.47, 20.852], [-4.942, 13.243, 20.852], [-2.287, 16.924, 20.852], [-8.483, 15.697, 20.852], [-5.828, 19.378, 20.852], [1.244, 10.776, 20.852], [3.899, 14.457, 20.852], [-2.296, 13.23, 20.852], [0.359, 16.911, 20.852], [-5.836, 15.684, 20.852], [-3.181, 19.366, 20.852], [-2.73, 8.948, 22.277], [-0.074, 12.629, 22.277], [-6.27, 11.402, 22.277], [-3.615, 15.083, 22.277], [-9.81, 13.856, 22.277], [-7.155, 17.537, 22.277], [-0.084, 8.936, 22.277], [2.572, 12.617, 22.277], [-3.624, 11.39, 22.277], [-0.969, 15.071, 22.277], [-7.164, 13.844, 22.277], [-4.509, 17.525, 22.277], [0.368, 9.562, 24.634], [3.023, 13.243, 24.634], [-3.172, 12.016, 24.634], [-0.517, 15.697, 24.634], [-6.713, 14.47, 24.634], [-4.057, 18.151, 24.634], [-0.526, 12.003, 24.634], [2.129, 15.684, 24.634], [-4.066, 14.457, 24.634], [-1.411, 18.138, 24.634], [-7.607, 16.911, 24.634], [-4.951, 20.592, 24.634], [-0.96, 7.721, 26.059], [1.696, 11.402, 26.059], [-4.5, 10.175, 26.059], [-1.845, 13.856, 26.059], [-8.04, 12.629, 26.059], [-5.385, 16.31, 26.059], [-1.854, 10.163, 26.059], [0.802, 13.844, 26.059], [-5.394, 12.617, 26.059], [-2.739, 16.298, 26.059], [-8.934, 15.071, 26.059], [-6.279, 18.752, 26.059]]}, "notes_on_the_results": {"warnings": ["The first layer's atoms have moved sideways against one another by 0.8 Å in rms, so that layer has turned or rearranged under the rest of the film, and the results are for that structure. In PET-MAD this placing takes 0.90 J/m² to part, against a median of 0.82 for all 16.", "Ga(010) is a costly face of α-Ga (1.32 J/m², against 0.75 for (100) by the same method), so it overstates how strongly gallium can hold."]}, "run_times": ["search of a film's placings with PET-MAD (192 atoms): 306 s on 16 vCPUs (AMD EPYC).", "r²SCAN+rVV10 relaxation of a slab, 6 runs (72 to 192 atoms): 87 to 855 s each on 16 vCPUs (AMD EPYC, Intel Xeon).", "r²SCAN+rVV10 levels of a slab (192 atoms): 137 s on 16 vCPUs (AMD EPYC)."]}